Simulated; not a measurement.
{"formula": "ScNi5Si2", "space_group": "Immm", "property": "optical response and colour of a metal", "method": {"name": "r²SCAN", "program": "dft", "known_error": "In our tests on 21 metals, its reflectance near 633 nm missed the measured one by 4 percentage points in the median, but by 19 to 28 in copper, TiN and AuAl₂, and in an earlier test by 38 in VN."}, "notes": ["The spectrum is that of independent particles, without local fields or spin–orbit coupling. The free electrons' damping isn't calculated, but taken as 0.1 eV. The transitions between bands are smeared by 0.1 eV, and their lifetimes, which would smooth peaks and dips, are left out.", "A reflectance is a flat surface's at normal incidence, and the colour is that of its mirror reflection in daylight. They and ε are means over polarisations. The film is free-standing and has that mean ε, and the sunlight is AM1.5G. The sphere is far smaller than the wavelength, and a value for a range is a mean over photon energy.", "The lowest plasmon is taken as the first energy at which ε₁ rises through zero with an ε₂ under 2, or under 5 if that zero is sharp. The strongest peak of energy loss can lie far higher. Over 8 eV ε₁ often grazes zero, so the plasmon can be many eV wide, and another zero could have counted. Its energy hasn't been tested against measurement."], "structure": {"cell": {"a": 3.433, "b": 6.529, "c": 8.88}, "sites": [["Sc", "2a", 0, 0, 0], ["Ni", "2d", 0.5, 0, 0.5], ["Ni", "8l", 0, 0.1907, 0.3546], ["Si", "4j", 0.5, 0, 0.2491]], "relaxed_in": "r²SCAN", "starting_structure": "a calculated one from the Alexandria database"}, "values": {"unscreened_plasma_energy_of_free_electrons_eV": 3.24, "least_unscreened_plasma_energy_over_polarisations_eV": 3.06, "polarisation_of_plasmon_and_onset": "along b", "lowest_plasmon_eV": 18.38, "interband_onset_eV": null, "reflectance_percent": {"450 nm": 49, "550 nm": 57, "633 nm": 63, "650 nm": 63}, "permittivity_at_633_nm": {"ε1": -7.8, "ε2": 20}, "interband_ε2": {"0.5 eV": 66, "0.75 eV": 61, "1 eV": 43, "1.25 eV": 41, "1.5 eV": 30, "2 eV": 19, "3 eV": 11, "5 eV": 7.6}, "plasmonic_quality_−ε1/ε2_at_633_nm": 0.4, "colour_CIELAB": {"L*": 80, "a*": 2, "b*": 8, "C*": 9}, "sunlight_absorbed_by_an_opaque_piece_percent": 39, "daylight_through_a_10_nm_film_percent": 28, "width_of_hyperbolic_range_eV": 0.0, "absorption_of_a_small_sphere_in_water_um2_per_um3": {"400 to 700 nm": 19, "700 to 1350 nm": 4.2}, "mean_interband_ε2_from_800_to_2500_nm": 48}, "ground_state": {"method": "r²SCAN", "program": "dft", "energy_above_hull_meV_per_atom": 75, "magnetic_order": "none"}, "notes_on_the_results": {"notes": ["The free electrons' plasma energy is 3.24 eV (3.2 along a, 3.5 along b and 3.1 along c). The plasmon is given for light polarised along b, where the crystal conducts best. That polarisation's ε₁ first rises through zero at 0.51 eV, but with an ε₂ of 79 that is too damped to count as a plasmon. The lowest zero that is sharp, or has little loss, is the plasmon at 18.38 eV.", "For light polarised along b, the ε₂ of the transitions between bands is already over 1 at 0.3 eV, the lowest energy that is looked at, so no onset is given. A clear window, in which it stays under 1 just above the plasmon, is looked for only where the plasmon lies under 5 eV.", "At 633 nm, depending on the polarisation, it reflects 59% along a, 66% along b and 63% along c, a contrast of 8 points by the unrounded values.", "The absorption of a small sphere of it in water has no strong, clear peak between 0.5 and 5 eV, but rises to 59 μm² per μm³ by 5 eV. The sphere's plasmon needs ε₁ near −3.5 and a small ε₂.", "From 4.65 eV to 5.85 eV, ε₁ is negative for one polarisation and positive for another, and that is the widest of several such stretches. But to count as hyperbolic it has to be larger in size than ε₂ in both, and no such range is 0.05 eV wide. Within that stretch it comes nearest at 4.88 eV, where ε is −1.1 + 8.7i along a, 0.61 + 7.3i along b and 0.24 + 7.9i along c."]}, "run_times": {"this_property": ["r²SCAN single point with independent-particle optics (8 atoms, 640 k-points, 160-point k-mesh for the optics, 118 bands, k·p interpolation between the k-points): 97 s on 4 vCPUs (AMD EPYC)."]}}